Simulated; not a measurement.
{"material": "amorphous In₅₅Ga₄₅ oxide", "family": "amorphous oxide semiconductors", "design": {"base": "Ga", "second": "In", "second_percent": 55, "third": null, "third_percent": 0, "fourth": null, "fourth_percent": 0}, "nominal_atomic_percent": {"Ga": 18.0, "In": 22.0, "O": 60.0}, "method": "The learned potential PET-MAD-S 1.6 cooled 6 melts of about 100 atoms (starting temperature 3200 to 3600 K) at 70 to 220 K/ps, with its pressure corrected to DFT's, to 45% of their starting temperature, and then to 300 K in a few ps. r²SCAN+rVV10 then relaxed each glass's atoms and volume at 0 K. Springs kept the hot anions from pairing. So fast a quench leaves more disorder than a real glass has, and the composition may really crystallise or unmix. VASP then calculated the cells in r²SCAN+rVV10 at one k-point, without spin. A cell counts as relaxed if no force is over 0.15 eV/Å. A learned potential proposes how the ions follow a strain or a field, and directions in which it slides are pinned. That can leave one cell's modulus a fifth too high. The moduli are Voigt's averages, an upper bound. Neighbours are counted within 1.32 times the cation's usual distance to its three nearest anions, and their means are over the cations. The mean bond length averages each kind of bond's median. The formation energy is from the elements' crystals and molecules, whose runs had their own cutoff and k-meshes, with no correction. The electrons' responses are plain r²SCAN's. ε∞ is from our DFT code, by perturbation theory on a 3×3×3 mesh, with the cells as VASP had relaxed them. The ions' part of κ is VASP's, with Born charges from a finite field at one k-point. The spectrum is VASP's, of independent electrons on a 3×3×3 mesh, with the empty bands raised by HSE06's shift. Tauc's line is fitted where α is 30,000 to 200,000 per cm, and no gap is given where it ends well below the cells' lowest transitions. The index is at 633 nm, from our DFT code's ε∞, with that spectrum's dispersion.", "check_against_measurements": {"summary": "Against measurements on dense films and bulk glasses of oxides and oxynitrides, this method's mean error, and its root-mean-square error in a change, were: density 1% low and 5% (45 cases); Young's modulus 18% low and 21% (29 cases); index 1% high and 3% (34 cases); dielectric constant κ 3% low and 37% (76 cases); Tauc gap 13% low and 23% (31 cases, and 1 with no value). Over amorphous materials of all sorts, they were 1% high and 2% for 50 bond lengths, and 1% high and 13% for 53 coordination numbers. No formation energy or thermal conductivity was compared. Those cases had ε∞ from VASP's finite field at one k-point, so the index and κ with our DFT code's ε∞ haven't been compared with measurements.", "properties": {"density": {"bar": "met", "least_change_taken_as_resolved": "12%"}, "Young's modulus": {"bar": "missed, with an error in a change of 21% (23% among films), against a bar of 11% and 64% for predicting no change", "least_change_taken_as_resolved": "26%"}, "refractive index": {"bar": "missed, with an error in a change of 4.1% among films, against a bar of 3.5% and 19% for predicting no change", "least_change_taken_as_resolved": "7%"}, "dielectric constant κ": {"bar": "missed, with an error in a change of 37% (45% among films), against a bar of 15% and 90% for predicting no change", "least_change_taken_as_resolved": "57%"}, "mean bond length": {"bar": "missed, with an error in a change of 2.7% among films, against a bar of 2% and 22% for predicting no change", "least_change_taken_as_resolved": "4%"}, "mean coordination number": {"bar": "missed, with an error in a change of 13% (15% among films), against a bar of 10% and 69% for predicting no change", "least_change_taken_as_resolved": "17%"}}}, "density_g_per_cm3": {"mean": 6.324, "standard_error": 0.049, "cells": 6}, "youngs_modulus_gpa": {"mean": 117.886, "standard_error": 5.237, "cells": 6}, "refractive_index": {"mean": 2.098, "standard_error": 0.009, "cells": 4}, "static_dielectric_constant": {"mean": 14.524, "standard_error": 0.592, "cells": 4}, "mean_coordination": {"mean": 5.233, "standard_error": 0.05, "cells": 6}, "mean_bond_length_angstrom": {"mean": 2.056, "standard_error": 0.004, "cells": 6}, "formation_energy_ev_per_atom": {"mean": -1.885, "standard_error": 0.003, "cells": 6}, "reuss_lower_bound_on_youngs_modulus_gpa": 106.091, "neighbours": {"Ga": {"O": {"number": 4.667, "median_distance_angstrom": 1.901}}, "In": {"O": {"number": 5.697, "median_distance_angstrom": 2.159}}, "O": {"Ga": {"number": 1.4, "median_distance_angstrom": 1.901}, "In": {"number": 2.089, "median_distance_angstrom": 2.159}}}, "notes_on_the_results": {"remarks": ["1 of the 6 melts showed Bragg peaks at first, and ended amorphous only when cooled again, faster.", "HSE06's highest filled and lowest empty levels at Γ, which may be a defect's, lie 2.60, 2.60, 2.47, 2.59 eV apart in the cells. It puts the six levels on each side of the gap 1.11 eV further apart, on average, than r²SCAN does.", "No Tauc gap is given, since the fitted line ends below the cells' lowest transitions.", "The cells' own indices are 2.090, 2.097, 2.125, 2.082, and those cells' mean density is 6.358 g/cm³."]}, "run_times": ["r²SCAN response to a field in our DFT code, 4 runs (100 atoms): 26 to 33 s each on one H100."]}